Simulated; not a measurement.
{"formula": "Hf3NbV8", "space_group": "R3m", "property": "magnetic ground state among collinear orders", "method": {"name": "r²SCAN", "program": "dft", "known_error": "On metals of V to Ni other than oxides and halides in our tests, it told rightly whether a magnet has a net moment or is an antiferromagnet in 82 of 96, made strong magnets' net moments 14% too large on average, and gave moments to 13 of 22 that have no magnetic order. Its competing phases and elements may have used any of our builds. Put on one zero, their energies agreed within 0.13 meV per atom in nine of ten, but about one magnetic run in fifty ended in another state."}, "notes": ["The moments are spins alone, and a site's is that within a sphere whose radius is about 0.4 of its atom's shortest bond.", "A label such as Hf1 counts that element's sites, in the structure's order.", "The values with spin–orbit coupling rest on a further run, with no atom moved and the spins started along c. All the others leave it out.", "Moments that are too large can reverse the polarisation's sign, as they do in iron.", "In our tests r²SCAN made most magnetic metals' net moments too large, a few by over half. A weak moment can be several times too large, and even a large one may not be real."], "caution": "Some of these results are doubtful; see the notes after them.", "values": {"magnetic_order": "ferrimagnetic", "kind_of_order_is_decided_in_this_method": false, "net_moment_μB_per_formula_unit": 2.79, "magnetisation_T": 0.17, "site_moments_μB": {"Hf1": -0.03, "Hf2": 0.1, "Hf3": 0.1, "Nb": -0.18, "V1": -0.89, "V2": -1.31, "V3": 0.73, "V4": 0.67}, "spin_polarisation_at_fermi_level_percent": -14, "with_spin_orbit": {"sizes_of_spin_moments_μB": {"Nb": 0.17, "V": {"from": 0.64, "to": 1.31}}, "net_spin_moment_μB_per_formula_unit": 2.46}, "without_it_on_the_same_k_points": {"sizes_of_spin_moments_μB": {"Nb": 0.17, "V": {"from": 0.66, "to": 1.32}}, "net_spin_moment_μB_per_formula_unit": 2.75}, "list_of_orders": [{"order": "the ground state's order (spins opposed in all of the V1–V4 pairs at 2.55 Å, all of the V2–V3 pairs at 2.61 Å and none of the V3–V4 pairs at 4.39 Å)", "energy_meV_per_magnetic_atom": 0}, {"order": "spins opposed in none of the V1–V4 pairs at 2.55 Å, all of the V2–V3 pairs at 2.61 Å and none of the V3–V4 pairs at 4.39 Å (0.4 μB on Nb)", "energy_meV_per_magnetic_atom": 2.5}, {"order": "spins opposed in 1/3 of the V1–V4 pairs at 2.55 Å, all of the V2–V3 pairs at 2.61 Å and 1/3 of the V3–V4 pairs at 4.39 Å (0.4 μB on Nb)", "energy_meV_per_magnetic_atom": 3.3}]}, "structure": {"cell": {"a": 5.151, "c": 25.378}, "sites": [["Hf", "3a", 0, 0, 0], ["Hf", "3a", 0, 0, 0.125], ["Hf", "3a", 0, 0, 0.5028], ["Nb", "3a", 0, 0, 0.6259], ["V", "3a", 0, 0, 0.3136], ["V", "3a", 0, 0, 0.8136], ["V", "9b", 0.1652, 0.8348, 0.8986], ["V", "9b", 0.1682, 0.8318, 0.3947]], "relaxed_in": "r²SCAN", "starting_structure": "a calculated one from the Alexandria database"}, "ground_state": {"method": "r²SCAN", "program": "dft", "energy_above_hull_meV_per_atom": 37}, "notes_on_the_results": {"notes": ["By their coarse meshes of k-points, the list's energies can be several meV off.", "The polarisation is averaged over about 0.1 eV, and is negative since it favours the minority spin.", "Another structure of this formula, one from Alexandria in space group P3m1, lies 14 meV per atom below the crystal.", "The magnetic order is undecided, since the lowest states are too close to rank with confidence. One of them has a net moment of 5.1 μB per formula unit, and the values are for another. Spins are opposed in all of the V1–V4 pairs at 2.55 Å and in none of the V4–V4 pairs at 2.55 Å.", "This is the lowest state found from 50 collinear starts. The list's distances and energies, per V, are from rougher runs with fewer k-points, on the structure relaxed from parallel spins. Some spins of a parallel start turned over by themselves, so there is no relaxed parallel state to compare with. One of the rougher runs did end with its spins parallel (0.2 to 0.8 μB on V), at +8.4 on the list's scale. The list leaves out further states, from +4.5 up."]}}